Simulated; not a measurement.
{"formula": "BaPdThSe3", "space_group": "Cmcm", "property": "effective masses", "method": {"name": "r²SCAN+rVV10 without spin–orbit coupling or phonons, as the bare bands' conductivity masses, averaged over each edge's carriers at 300 K", "program": "The DFT code and BoltzTraP2 26.3.1", "known_error": "We have no test on the bands of thorium, whose masses depend strongly on the functional."}, "notes": ["A carrier's mass is the harmonic mean over directions.", "The distance to the next band is the least at one k-point, among the states within 0.1 eV of the edge.", "In reality an actinide's 5f bands are much changed by spin–orbit coupling and by correlation, which are left out, so the figures for any edge that is made of them are only a rough guide.", "Coordinates of k are in the reciprocal axes of the conventional cell."], "caution": "The crystal's structure or ground state is in some doubt; see the notes after the results.", "values": {"electron_mass_mₑ": 1.5, "electron_masses_by_direction_mₑ": {"along a": 0.86, "along c": 1.6, "along b": 4.5}, "electron_density_of_states_mass_mₑ": 2.2, "effective_density_of_conduction_states_at_300_K_per_cm3": 8.4e+19, "conduction_bottom_at": "zone-boundary point k = (0, 1, 0)", "distance_to_the_next_conduction_band_eV": 0.0, "hole_mass_mₑ": 1.3, "hole_masses_by_direction_mₑ": {"along a": 0.59, "along c": 1.5, "along b": 41}, "hole_density_of_states_mass_mₑ": 2.0, "effective_density_of_valence_states_at_300_K_per_cm3": 7.2e+19, "valence_top_at": "Γ", "distance_to_the_next_valence_band_eV": 0.21}, "structure": {"cell": {"a": 4.228, "b": 14.198, "c": 10.643}, "sites": [["Ba", "4c", 0, 0.2517, 0.25], ["Pd", "4c", 0, 0.5302, 0.25], ["Th", "4a", 0, 0, 0], ["Se", "4c", 0, 0.9212, 0.25], ["Se", "8f", 0, 0.36, 0.5559]], "relaxed_in": "r²SCAN+rVV10", "starting_structure": "a calculated one from the Alexandria database"}, "ground_state": {"method": "r²SCAN+rVV10", "program": "dft", "energy_above_hull_meV_per_atom": 1, "magnetic_order": "none"}, "notes_on_the_results": {"notes": ["The remaining notes are on the crystal's structure and ground state.", "At its size, the gap in r²SCAN+rVV10 is typically 20 to 40% too narrow, by our tests, and can be under half the real one."]}, "run_times": {"this_property": ["r²SCAN+rVV10 single point with band energies, 5 runs (12 atoms, 48 k-points): from 7 s (bands at 42 k-points) to 31 s (bands at 320 k-points) on 16 vCPUs (Intel Xeon), summing to 1.8 min.", "r²SCAN+rVV10 single point with band energies, 2 runs (12 atoms, 48 k-points): 17 s (bands at 1 k-point) and 29 s (bands at 24 k-points) on 4 vCPUs (Intel Xeon).", "BoltzTraP2, band interpolation and Boltzmann transport (12 atoms, 6 bands, 405 irreducible k-points): 9 s on 4 vCPUs (AMD EPYC).", "Together these used 33 vCPU-minutes."]}}